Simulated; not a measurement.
{"formula": "La2ZnSn", "space_group": "P4/mmm", "property": "orbital make-up of the electronic states", "method": {"name": "r²SCAN, with Löwdin's projections of the states", "program": "our DFT code", "known_error": "In our tests on 61 crystals, our DFT code and VASP agreed within 0.05 eV on a centre and 1 point on a share nine times in ten, but another choice of orbitals often changes a share by 10 to 60% of itself, and typically moves a centre by 0.1 eV, or by 0.3 for an early metal's d and 0.7 for a metal's p."}, "notes": ["Our DFT code projects the states on free atoms' orbitals, made orthogonal by Löwdin's method, and our own script averages over energy, so counts and shares are approximate.", "A shell's centre is the mean energy of the middle 80% of its filled states, over all its element's atoms, and its marks are the means around their 10% and 90% points. Its count includes its share of the bonds, so a formally empty shell has one too.", "In our tests against measurement (in arXiv:1505.05245 and arXiv:2007.11150), r²SCAN put the d states of Zn and Cd 1.6 to 3.2 eV too high.", "Energies are from the Fermi level, and states are counted down to −12 eV, or −17 for La 5d, Zn 3d, Sn 5s and Sn 5p. A shell may have gaps between its marks, so its centre is a mean and needn't be a level. Weight in a distant band can pull a mark far out, and the centre too.", "Densities of states are of both spins, and are converged to about 5%, except beside narrow peaks and in dips. Those at the Fermi level are averaged over about 0.1 eV, so beside a steep edge they take in its tail.", "The rest of the states lies in shells that aren't named, such as most elements' outer s, or in no orbital, as between the atoms. Most metals' empty p shells aren't projected on, so their neighbours' counts and shares take in part of that weight.", "The d shell of La is wide enough to take in part of the neighbours' states, so its weight in the filled states and at the Fermi level can be too high.", "The f shell of La is empty in the free atom, so its count is mixed in from other states, and its weight in the filled states and at the Fermi level depends much on the projection.", "These states are calculated without spin–orbit coupling, which would split Sn 5p."], "structure": {"cell": {"a": 5.261, "c": 4.179}, "sites": [["La", "2e", 0, 0.5, 0.5], ["Zn", "1a", 0, 0, 0], ["Sn", "1c", 0.5, 0.5, 0]], "relaxed_in": "r²SCAN", "starting_structure": "a calculated one from the Alexandria database"}, "values": {"filled_shells": {"La 5d": {"electrons_per_atom": 2.3, "centre_eV": -1.78, "lower_mark_eV": -5.4, "upper_mark_eV": -0.3}, "La 4f": {"electrons_per_atom": 0.2, "centre_eV": -1.15, "lower_mark_eV": -3.6, "upper_mark_eV": -0.2}, "Zn 3d": {"electrons_per_atom": 10.0, "centre_eV": -7.25, "lower_mark_eV": -7.3, "upper_mark_eV": -7.2}, "Sn 5s": {"electrons_per_atom": 1.4, "centre_eV": -7.2, "lower_mark_eV": -7.7, "upper_mark_eV": -5.6}, "Sn 5p": {"electrons_per_atom": 2.9, "centre_eV": -1.8, "lower_mark_eV": -3.4, "upper_mark_eV": -0.7}}, "states_at_the_fermi_level_per_eV_per_atom": 0.6, "mean_states_per_eV_per_atom_in_ranges_from_the_fermi_level": {"−1.5 to 0 eV": 0.7, "−0.3 to 0 eV": 0.6, "0 to 0.3 eV": 0.68, "0 to 1.5 eV": 1.07}, "shares_at_the_fermi_level_percent": {"La 5d": 70, "Sn 5p": 8, "La 4f": 7, "the rest": 15}, "states_at_the_fermi_level_per_eV_per_atom_of_its_element": {"La 5d": 0.83, "La 4f": 0.087, "Zn 3d": 0.005, "Sn 5s": 0.011, "Sn 5p": 0.18}}, "ground_state": {"method": "r²SCAN", "program": "our DFT code", "energy_above_hull_meV_per_atom": 104, "magnetic_order": "none"}, "notes_on_the_results": {"notes": ["Within 1.5 eV of the Fermi level the density of states, per eV and atom and averaged over about 0.1 eV, is highest (1.61) at the upper end of that range. Within 1.5 eV of the Fermi level it is lowest (0.48) at −1.40 eV."]}, "run_times": {"this_property": ["Our DFT code, r²SCAN single point with density of states (4 atoms, 441 k-points, 2,704-point k-mesh for the density of states): 47 s on 4 vCPUs (Intel Xeon)."]}}